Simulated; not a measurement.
{"material": "amorphous Ti₀.₆Ca₀.₄O₁.₆ on monolayer WSe₂", "family": "amorphous insulators on monolayer channels", "design": {"channel": "WSe2", "host": "Ti", "guest": "Ca", "share": 0.4, "nitrogen": 0}, "what": "one cell of amorphous Ti₀.₆Ca₀.₄O₁.₆", "formula": "Ca16Ti24O64", "method": "Quenched from the melt with the learned potential PET-MAD, which also gave the vibrations, and relaxed with its cell in r²SCAN (our DFT code). The gap with vibrations is from one snapshot, so its difference from the gap at rest is noisy. A gap is at Γ. It passes over one filled level for every 20 anions, and up to as many empty ones that are spread over fewer than ten atoms. The optical permittivity is from r²SCAN in VASP.", "check_against_measurements": {"summary": "This method failed its check, against 20 barriers for holes by photoemission on MoS₂ and WS₂ of one or more layers. A change of insulator was 1.31 eV off (root mean square), where 0.5 was allowed and predicting no change gives 1.28. The values were 1.0 eV off, and the worst, one each of TiO₂ and ZnO, 2.5 eV. Three changes of channel on silica were 0.95 eV off, against 0.57. Six conduction edges by internal photoemission were from 0.4 eV too low to 1.4 eV too high. These figures are from before hydrogen was tethered to the anions in the melt. The channel's gap, which the barrier for electrons subtracts, is unchecked, as are the density, the permittivity and the bonds.", "properties": {}}, "caveats": ["By our own rule, a cell is partly crystallised if its cations' strongest Bragg peak is over half a perfect crystal's. Glassy ones have 0.15 to 0.4 of it, and some lie between.", "The hybrid's gaps of these glasses can miss those of real films by about 2 eV either way. Silica's is 9.9 eV against a measured 8.9 (Afanas'ev and Stesmans, 2000)."], "quench_ps": 14.1, "partly_crystallised": false, "density_g_cm3": 3.256, "optical_permittivity_zz": 3.814, "gap_ev": {"r2scan": 3.59, "hse06": 4.788, "dielectric_dependent_pbe0": 5.673, "dielectric_dependent_pbe0_with_vibrations": 5.576}, "cations": {"Ca": {"anions_around": 6.75, "median_bond_angstrom": 2.407}, "Ti": {"anions_around": 5.167, "median_bond_angstrom": 1.92}}, "largest_force_left_ev_angstrom": 0.027, "structure_from_learned_potential": {"lattice_angstrom": [[11.464, 0.0, 0.0], [0.0, 11.464, 0.0], [0.0, 0.0, 11.464]], "sites_fractional": [["O", 0.1533, 0.9054, 0.4612], ["O", 0.7238, 0.0864, 0.97], ["O", 0.8072, 0.0694, 0.7037], ["O", 0.2335, 0.4186, 0.1628], ["O", 0.3076, 0.2948, 0.5514], ["O", 0.0407, 0.848, 0.0743], ["Ti", 0.3453, 0.7021, 0.9031], ["Ti", 0.837, 0.6989, 0.7713], ["Ti", 0.6301, 0.0811, 0.6385], ["O", 0.4353, 0.6317, 0.7635], ["Ti", 0.2505, 0.4023, 0.014], ["O", 0.4035, 0.8327, 0.4046], ["O", 0.685, 0.6377, 0.7138], ["Ti", 0.2031, 0.1948, 0.6262], ["Ti", 0.6999, 0.2472, 0.9632], ["O", 0.5028, 0.6819, 0.9944], ["Ca", 0.907, 0.4831, 0.013], ["Ti", 0.5922, 0.0256, 0.0945], ["O", 0.6472, 0.2395, 0.6249], ["O", 0.0996, 0.3965, 0.399], ["Ca", 0.3667, 0.936, 0.5781], ["Ca", 0.5341, 0.1243, 0.3594], ["Ti", 0.887, 0.8192, 0.2626], ["O", 0.6082, 0.8775, 0.0248], ["O", 0.3385, 0.0779, 0.4255], ["O", 0.503, 0.4142, 0.1212], ["Ca", 0.1359, 0.5525, 0.2657], ["O", 0.5283, 0.8014, 0.6289], ["O", 0.8506, 0.5426, 0.8341], ["O", 0.786, 0.8388, 0.371], ["Ca", 0.1094, 0.7178, 0.6839], ["O", 0.9256, 0.2715, 0.2479], ["O", 0.3706, 0.5011, 0.9465], ["O", 0.686, 0.5825, 0.0598], ["Ti", 0.7598, 0.2817, 0.2234], ["O", 0.2687, 0.4574, 0.7404], ["Ca", 0.7269, 0.3357, 0.4726], ["O", 0.5147, 0.3189, 0.4418], ["O", 0.1889, 0.6685, 0.8606], ["Ca", 0.0626, 0.05, 0.1409], ["O", 0.0624, 0.5301, 0.6728], ["O", 0.7898, 0.3344, 0.0644], ["O", 0.9168, 0.9902, 0.9331], ["Ti", 0.0198, 0.2627, 0.3772], ["Ti", 0.4628, 0.2489, 0.092], ["Ca", 0.8327, 0.0378, 0.4292], ["Ca", 0.5312, 0.4925, 0.3143], ["O", 0.9051, 0.2316, 0.4846], ["O", 0.0558, 0.5983, 0.0887], ["O", 0.7131, 0.4109, 0.293], ["Ti", 0.1287, 0.8312, 0.3257], ["O", 0.9691, 0.7319, 0.8943], ["Ti", 0.12, 0.4333, 0.7762], ["Ti", 0.4303, 0.4495, 0.7825], ["O", 0.093, 0.2844, 0.7115], ["O", 0.9674, 0.9557, 0.2841], ["O", 0.5595, 0.969, 0.2367], ["O", 0.5491, 0.2546, 0.9364], ["O", 0.7736, 0.3145, 0.833], ["O", 0.1134, 0.1427, 0.5034], ["O", 0.137, 0.1732, 0.2871], ["O", 0.0038, 0.7222, 0.3137], ["Ti", 0.1969, 0.0548, 0.3856], ["Ca", 0.5969, 0.823, 0.4139], ["O", 0.7723, 0.8336, 0.8532], ["O", 0.371, 0.8412, 0.8507], ["O", 0.6087, 0.0057, 0.7866], ["Ti", 0.4804, 0.2857, 0.5936], ["O", 0.7958, 0.4282, 0.6295], ["Ca", 0.8923, 0.2528, 0.6803], ["Ti", 0.117, 0.7114, 0.0059], ["O", 0.3288, 0.5224, 0.3767], ["Ti", 0.7708, 0.001, 0.8388], ["O", 0.6506, 0.0049, 0.5043], ["O", 0.4733, 0.1134, 0.6162], ["O", 0.9162, 0.7445, 0.6571], ["O", 0.2599, 0.0757, 0.7031], ["Ti", 0.3526, 0.6802, 0.4285], ["O", 0.1023, 0.4156, 0.9379], ["O", 0.515, 0.4567, 0.6409], ["Ca", 0.2193, 0.4804, 0.5449], ["O", 0.5598, 0.7136, 0.2303], ["Ti", 0.7326, 0.4611, 0.7619], ["O", 0.2027, 0.9521, 0.2437], ["O", 0.5152, 0.6328, 0.4721], ["O", 0.2686, 0.7392, 0.0523], ["O", 0.7269, 0.176, 0.3397], ["O", 0.3186, 0.2609, 0.9995], ["Ti", 0.543, 0.5206, 0.0065], ["Ca", 0.5656, 0.8169, 0.8319], ["Ti", 0.6363, 0.7333, 0.0997], ["Ca", 0.4134, 0.1201, 0.8454], ["O", 0.4535, 0.0686, 0.0415], ["Ca", 0.3824, 0.8528, 0.2001], ["O", 0.8063, 0.793, 0.1164], ["O", 0.2647, 0.6812, 0.5559], ["O", 0.5858, 0.4688, 0.8632], ["O", 0.4203, 0.2953, 0.7556], ["Ti", 0.9048, 0.8443, 0.9864], ["Ca", 0.2937, 0.3191, 0.3368], ["O", 0.6285, 0.1931, 0.136], ["Ti", 0.5369, 0.6459, 0.6356], ["O", 0.2388, 0.7215, 0.3015], ["O", 0.4127, 0.2156, 0.231]]}, "structure_after_r2scan": {"lattice_angstrom": [[11.521, -0.305, -0.212], [-0.305, 10.889, 0.661], [-0.212, 0.661, 11.491]], "sites_fractional": [["O", 0.1144, 0.8574, 0.4591], ["O", 0.6799, 0.1349, 0.9451], ["O", 0.8057, 0.0781, 0.7236], ["O", 0.1922, 0.3786, 0.188], ["O", 0.317, 0.2745, 0.5668], ["O", 0.0272, 0.8469, 0.1023], ["Ti", 0.3366, 0.7304, 0.9147], ["Ti", 0.8582, 0.7258, 0.7799], ["Ti", 0.658, 0.0678, 0.6189], ["O", 0.4624, 0.5955, 0.7288], ["Ti", 0.2498, 0.4028, 0.0491], ["O", 0.4072, 0.8584, 0.392], ["O", 0.7148, 0.6654, 0.7027], ["Ti", 0.1988, 0.1513, 0.6223], ["Ti", 0.6729, 0.3105, 0.9496], ["O", 0.5086, 0.6936, 0.9744], ["Ca", 0.9598, 0.4897, 0.0038], ["Ti", 0.6037, 0.0456, 0.0913], ["O", 0.6626, 0.2304, 0.5777], ["O", 0.1192, 0.383, 0.4255], ["Ca", 0.3757, 0.9039, 0.5822], ["Ca", 0.589, 0.1631, 0.3418], ["Ti", 0.8538, 0.7408, 0.2892], ["O", 0.6333, 0.9022, 0.0224], ["O", 0.2708, 0.0856, 0.4648], ["O", 0.4274, 0.4028, 0.1371], ["Ca", 0.1416, 0.5443, 0.2711], ["O", 0.5521, 0.8076, 0.6036], ["O", 0.8766, 0.5591, 0.8301], ["O", 0.7447, 0.6821, 0.3827], ["Ca", 0.1202, 0.7129, 0.6593], ["O", 0.9313, 0.397, 0.2341], ["O", 0.3443, 0.5439, 0.9687], ["O", 0.616, 0.5565, 0.1184], ["Ti", 0.7836, 0.3132, 0.2016], ["O", 0.3219, 0.402, 0.7663], ["Ca", 0.7254, 0.4135, 0.4788], ["O", 0.4965, 0.3285, 0.4283], ["O", 0.1839, 0.7155, 0.8584], ["Ca", 0.977, 0.0572, 0.1643], ["O", 0.1176, 0.5048, 0.6883], ["O", 0.7918, 0.3698, 0.0403], ["O", 0.8721, 0.0048, 0.9911], ["Ti", 0.9969, 0.3034, 0.3645], ["Ti", 0.4329, 0.2317, 0.101], ["Ca", 0.8769, 0.048, 0.4358], ["Ca", 0.517, 0.5105, 0.2958], ["O", 0.888, 0.2632, 0.4711], ["O", 0.1093, 0.6045, 0.0792], ["O", 0.6858, 0.3634, 0.2997], ["Ti", 0.0957, 0.8188, 0.3082], ["O", 0.9676, 0.7474, 0.9223], ["Ti", 0.1675, 0.3864, 0.7906], ["Ti", 0.4869, 0.4186, 0.7798], ["O", 0.1135, 0.2481, 0.7178], ["O", 0.9134, 0.8977, 0.3079], ["O", 0.5958, 0.9906, 0.2414], ["O", 0.4979, 0.3329, 0.946], ["O", 0.7615, 0.3255, 0.8181], ["O", 0.0646, 0.0775, 0.5499], ["O", 0.0448, 0.1541, 0.3258], ["O", 0.994, 0.6702, 0.3134], ["Ti", 0.1361, 0.0311, 0.4173], ["Ca", 0.6031, 0.8354, 0.3964], ["O", 0.7769, 0.8388, 0.8678], ["O", 0.397, 0.8428, 0.8056], ["O", 0.6057, 0.9945, 0.7748], ["Ti", 0.4823, 0.2476, 0.5753], ["O", 0.8438, 0.4551, 0.6241], ["Ca", 0.9101, 0.2624, 0.6701], ["Ti", 0.1202, 0.7513, 0.0046], ["O", 0.3244, 0.5296, 0.364], ["Ti", 0.7453, 0.0168, 0.8626], ["O", 0.6964, 0.0093, 0.4866], ["O", 0.4918, 0.0817, 0.5732], ["O", 0.9461, 0.785, 0.6702], ["O", 0.2711, 0.0419, 0.7123], ["Ti", 0.3523, 0.6941, 0.4074], ["O", 0.1179, 0.4008, 0.9399], ["O", 0.6037, 0.461, 0.6471], ["Ca", 0.2529, 0.4693, 0.5549], ["O", 0.5216, 0.7386, 0.2184], ["Ti", 0.7576, 0.4857, 0.7379], ["O", 0.152, 0.9794, 0.2567], ["O", 0.5096, 0.6322, 0.4585], ["O", 0.2792, 0.8105, 0.0311], ["O", 0.8192, 0.1575, 0.2472], ["O", 0.2889, 0.2488, 0.0243], ["Ti", 0.5082, 0.5099, 0.01], ["Ca", 0.5844, 0.7845, 0.8047], ["Ti", 0.6091, 0.736, 0.1009], ["Ca", 0.4292, 0.0577, 0.837], ["O", 0.4508, 0.0639, 0.0436], ["Ca", 0.3522, 0.938, 0.2078], ["O", 0.7898, 0.7473, 0.1308], ["O", 0.2819, 0.6852, 0.5427], ["O", 0.6209, 0.491, 0.8818], ["O", 0.493, 0.2596, 0.7379], ["Ti", 0.884, 0.8389, 0.0146], ["Ca", 0.3035, 0.2957, 0.3493], ["O", 0.6125, 0.2253, 0.1209], ["Ti", 0.5619, 0.6407, 0.6119], ["O", 0.227, 0.7431, 0.2864], ["O", 0.4028, 0.161, 0.2455]]}, "run_times": ["r²SCAN and HSE06 on the channel in our DFT code, 2 runs (3 to 12 atoms): 24 to 45 s each on 16 vCPUs (AMD EPYC, Intel Xeon).", "melt, quench and vibrations of the glass with PET-MAD, 6 runs (104 atoms): 1,650 to 1,858 s each on 4 vCPUs (AMD EPYC).", "r²SCAN relaxation of the glass in our DFT code, 6 runs (104 atoms): 216 to 1,390 s each on 16 vCPUs (AMD EPYC, Intel Xeon).", "levels of the glass in our DFT code, once with HSE06 and twice with dielectric-dependent PBE0, 6 runs (104 atoms): 281 to 527 s each on 16 vCPUs (AMD EPYC, Intel Xeon).", "melt and quench of the film with PET-MAD, 16 runs (142 atoms): 1,912 to 2,545 s each on 4 vCPUs (AMD EPYC).", "relaxation of the sheet on the film with PET-MAD and D3, 16 runs (178 atoms): 501 to 804 s each on 4 vCPUs (AMD EPYC).", "r²SCAN+rVV10 relaxation of the stack in our DFT code, 16 runs (178 atoms): 92 to 715 s each on 16 vCPUs (AMD EPYC, Intel Xeon)."]}